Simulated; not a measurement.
{"formula": "SrNiN", "space_group": "P4/mmm", "property": "orbital make-up of the electronic states", "method": {"name": "r²SCAN, with Löwdin's projections of the states", "program": "our DFT code", "known_error": "In our tests on 61 crystals, our DFT code and VASP agreed within 0.05 eV on a centre and 1 point on a share nine times in ten, but another choice of orbitals often changes a share by 10 to 60% of itself, and typically moves a centre by 0.1 eV, or by 0.3 for an early metal's d and 0.7 for a metal's p."}, "notes": ["Our DFT code projects the states on free atoms' orbitals, made orthogonal by Löwdin's method, and our own script averages over energy, so counts and shares are approximate.", "A shell's centre is the mean energy of the middle 80% of its filled states, over all its element's atoms, and its marks are the means around their 10% and 90% points. Its count includes its share of the bonds, so a formally empty shell has one too.", "What a shell has below the lowest energy that is counted, as in the 2s bands of N, O and F, is left out, so its count can be short.", "Energies are from the Fermi level, and states are counted down to −12 eV. A shell may have gaps between its marks, so its centre is a mean and needn't be a level. Weight in a distant band can pull a mark far out, and the centre too.", "Densities of states are of both spins, and are converged to about 5%, except beside narrow peaks and in dips. Those at the Fermi level are averaged over about 0.1 eV, so beside a steep edge they take in its tail.", "The rest of the states lies in shells that aren't named, such as most elements' outer s, or in no orbital, as between the atoms. Most metals' empty p shells aren't projected on, so their neighbours' counts and shares take in part of that weight.", "The empty d shell of Sr is projected on for the shares, and not for the counts.", "The d shell of Sr is wide enough to take in part of the neighbours' states, so its weight at the Fermi level can be too high."], "caution": "The crystal's structure or ground state is in some doubt; see the notes after the results.", "structure": {"cell": {"a": 3.823, "c": 3.512}, "sites": [["Sr", "1a", 0, 0, 0], ["Ni", "1d", 0.5, 0.5, 0.5], ["N", "1c", 0.5, 0.5, 0]], "relaxed_in": "r²SCAN", "starting_structure": "a calculated one from the Alexandria database"}, "values": {"filled_shells": {"Ni 3d": {"electrons_per_atom": 8.6, "centre_eV": -2.17, "lower_mark_eV": -4.6, "upper_mark_eV": -1.0}, "N 2p": {"electrons_per_atom": 4.5, "centre_eV": -3.86, "lower_mark_eV": -5.9, "upper_mark_eV": -1.2}}, "states_at_the_fermi_level_per_eV_per_atom": null, "mean_states_per_eV_per_atom_in_ranges_from_the_fermi_level": {"−1.5 to 0 eV": 0.62, "−0.3 to 0 eV": 0.51, "0 to 0.3 eV": 0.047, "0 to 1.5 eV": 0.37}, "shares_at_the_fermi_level_percent": {"Ni 3d": 46, "N 2p": 31, "Sr 4d": 19, "the rest": 5}, "states_at_the_fermi_level_per_eV_per_atom_of_its_element": null}, "ground_state": {"method": "r²SCAN", "program": "our DFT code", "energy_above_hull_meV_per_atom": null, "magnetic_order": "antiferromagnetic"}, "notes_on_the_results": {"notes": ["No value is given for the states at the Fermi level, since the states vary too steeply with energy there for an average to describe them.", "Within 1.5 eV of the Fermi level the density of states, per eV and atom and averaged over about 0.1 eV, is highest (2.10) at the lower end of that range. Within 1.5 eV of the Fermi level it is lowest (0.047) at +0.15 eV.", "The remaining notes are on the crystal's structure and ground state.", "Only some starts reach its moments, and DFT often gives such a metal moments that the real one lacks, so this one's may not be real.", "The ground state's bands, in r²SCAN, touch or overlap only slightly, and that functional can close a real gap.", "Along its straight Ni–N chains the spins run two up and two down, with 0.42 μB within each Ni atom's sphere.", "Its energy above the hull isn't given, since the listed energies of the other structures of this formula come from searches without this order's period of four Ni atoms."]}, "run_times": {"this_property": ["Our DFT code, r²SCAN single point with density of states, 2 runs (12 atoms, 7×7×7 k-mesh, 13×13×13 k-mesh for the density of states, spin-polarised): 1.9 to 2.1 min each on 4 vCPUs (Intel Xeon).", "Of these, the runs added for the analysis of the shells (methods run: r²SCAN) used 7.5 vCPU-minutes.", "Of these, the runs added for the analysis of the Fermi level (methods run: r²SCAN) used 8.4 vCPU-minutes.", "A calculation may also rest on runs that weren't added for it."]}}